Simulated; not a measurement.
{"formula": "ScZr2Co", "space_group": "P4mm", "property": "magnetocrystalline anisotropy and orbital moments", "method": {"name": "r²SCAN with spin–orbit coupling, in the projected form, by second variation, summed by tetrahedra", "program": "dft", "known_error": "On 20 ferromagnetic metals in our tests, given their measured structures and orders, it had the measured easy direction for 16 and the anisotropy constant within a factor of two for 10, but another order can reverse its sign. r²SCAN has no unique form for spins that can tilt. On 60 random magnets with small cells, in the DFT code but with smearing, older PAW data and coarser k-meshes, the spin–orbit part in its multicollinear form, which we trust less, differed from the projected form's by a median of 21%, and had the other sign for 6. In the projected form, second variation came within 10% of self-consistent runs for 56 of the 58 of those that had both."}, "notes": ["The anisotropy is for 0 K, and includes the dipolar energy. We haven't tested the orbital moments against measurements.", "An element's sites are numbered as they come in the structure.", "The remaining notes are on the crystal's structure and ground state.", "r²SCAN puts the magnetic metals Cr, Fe and Co too low in energy beside many of their compounds, so one that has been made can seem unstable, most of all where that element is among its competing phases.", "r²SCAN can give a metal moments that are too large, or that the real one lacks, and can choose the wrong order."], "values": {"anisotropy_constant_MJ_per_m3": -0.093, "anisotropy_energy_meV_per_magnetic_atom": -0.047, "easy_plane_at_right_angles_to": "c", "direction_is_clear_of_the_k_point_error": true, "spin_magnetisation_T": 0.12, "orbital_moments_μB": {"spins along c": {"Sc": -0.004, "Zr1": -0.009, "Zr2": -0.004, "Co": 0.05}, "spins along a": {"Sc": -0.006, "Zr1": -0.009, "Zr2": 0.0, "Co": 0.054}}}, "structure": {"cell": {"a": 3.198, "c": 7.847}, "sites": [["Sc", "1a", 0, 0, 0], ["Zr", "1a", 0, 0, 0.4013], ["Zr", "1b", 0.5, 0.5, 0.6788], ["Co", "1b", 0.5, 0.5, 0.1998]], "relaxed_in": "r²SCAN", "starting_structure": "a calculated one from the Alexandria database"}, "ground_state": {"method": "r²SCAN", "program": "dft", "energy_above_hull_meV_per_atom": 46, "magnetic_order": "ferromagnetic"}, "notes_on_the_results": {"notes": ["Spin–orbit coupling is added to the collinear state by second variation. In r²SCAN the spin moments within atomic spheres are Sc −0.15, Zr1 −0.11, Zr2 −0.04, Co 1.46 μB.", "The spins lie in the plane at right angles to c. Along c they cost 0.047 meV per magnetic atom more, so K = −0.093 MJ/m³, to within about 0.025 from the k-points and how they are summed.", "In meV per magnetic atom, the energy along a less that along c is made of −0.0341 from spin–orbit coupling in second variation with smearing, −0.0035 from removing the smearing and −0.0091 from the dipolar fields between the atoms (without a sample's shape). Half the change in each element's spin–orbit energy is Sc −0.0086, Zr +0.0063, Co −0.0311. That splits what two elements cause together equally between them, and would add up to the first part if second order were exact.", "Orbital moments are means over a site's atoms, projected on orthogonalised (Löwdin) atomic orbitals, in second variation, and positive where parallel to the atom's spin.", "The anisotropy field 2|K|/M would be 2.03 T, but no field, magnetic hardness or energy product is given as a value where μ₀M is under 0.2 T.", "The dipolar part is summed over the spin density of the run without spin–orbit coupling. It leaves out each atom's field on itself, taking an atom to be all the points that lie nearest to it. With touching spheres as the atoms, it would be −0.0088 meV per magnetic atom, in place of −0.0091.", "In its projected form, r²SCAN sees the spin density only along the direction that is being tested, so a tilt of the spins away from that direction has no exchange field.", "The finest k-mesh has 3,888 points. The directions' energies are summed on it by tetrahedra, which have no smearing but converge more slowly with the k-mesh. The density, the spin and orbital moments and the elements' shares have a Gaussian smearing of 0.1 eV. The PAW data and the cutoff, of 561 eV, are the defaults of the DFT code."]}, "run_times": {"this_property": ["r²SCAN single point (4 atoms, 486 k-points, spin-polarised): 27 s on 4 vCPUs (Intel Xeon).", "NumPy and SciPy, dipolar sum over the spin density: 2 s on 4 vCPUs (Intel Xeon).", "r²SCAN single point with force-theorem magnetic anisotropy, continued from the converged state (4 atoms, 486 k-points, 3,888-point k-mesh for the non-self-consistent bands, spin-polarised): 2.6 min on 4 vCPUs (Intel Xeon).", "Together these used 12 vCPU-minutes."]}}